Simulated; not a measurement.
{"material": "amorphous Sb₅₉Te₄₁", "nominal_atomic_percent": {"Sb": 59.0, "Te": 41.0}, "how_its_cells_were_made": "A learned potential (a NEP) cooled 6 melts of about 101 atoms (starting temperature 1200 K) at 2.1 to 6.3 K/ps, under 0.3 GPa, and another, PET-MAD, annealed them. VASP, in r²SCAN+rVV10 without spin, then relaxed each glass's atoms and volume at 0 K. The melts were cooled under a load, which was chosen to bring six trial glasses near their measured densities. So fast a quench leaves more disorder than a real glass has, and the composition may really crystallise or unmix.", "cell": "Number 1 of 4. One cell's values scatter about the glass's.", "atoms_in_the_cell": {"Sb": 60, "Te": 42}, "structure": {"method": "A learned potential's quench, last relaxed in r²SCAN+rVV10 by our DFT code.", "cubic_cell_side_angstrom": 15.187, "positions_angstrom": {"Sb": [[4.24, 9.5, 11.64], [13.84, 12.76, 9.3], [10.78, 12.66, 6.83], [13.59, 8.78, 3.3], [3.66, 9.43, 2.55], [10.42, 3.43, 5.92], [15.16, 1.19, 13.44], [4.74, 4.02, 6.31], [12.19, 4.51, 7.93], [12.19, 7.77, 10.65], [5.54, 1.23, 5.85], [8.76, 9.57, 12.15], [8.17, 12.68, 14.26], [12.35, 6.11, 0.28], [7.93, 5.15, 1.37], [9.2, 0.99, 6.86], [11.0, 2.62, 2.05], [8.6, 15.14, 2.24], [4.76, 11.62, 8.73], [0.77, 6.48, 8.7], [4.68, 13.28, 1.87], [14.85, 0.72, 1.87], [2.19, 3.06, 7.41], [3.57, 3.11, 12.26], [13.02, 4.55, 2.72], [12.56, 13.85, 11.72], [1.9, 5.42, 12.79], [14.2, 10.84, 1.37], [5.28, 7.78, 13.75], [7.94, 13.02, 7.34], [14.66, 2.25, 9.69], [3.43, 6.08, 15.17], [7.17, 10.3, 7.72], [12.8, 1.54, 11.8], [8.59, 13.35, 10.16], [12.5, 6.72, 6.07], [2.57, 11.02, 13.51], [10.74, 8.17, 1.64], [6.44, 14.94, 0.28], [1.73, 1.12, 11.12], [1.47, 2.61, 4.64], [7.92, 7.05, 5.31], [2.32, 7.0, 4.74], [11.13, 10.75, 4.68], [7.9, 1.77, 13.14], [6.69, 2.62, 9.44], [3.82, 4.64, 3.62], [0.02, 10.93, 12.04], [1.62, 14.01, 6.84], [5.08, 2.14, 1.75], [4.83, 4.76, 10.22], [2.47, 10.01, 7.97], [2.39, 13.98, 0.13], [12.66, 12.66, 3.12], [10.14, 6.23, 9.18], [6.77, 5.85, 12.13], [0.49, 9.84, 5.16], [0.33, 3.53, 1.63], [8.74, 10.9, 3.04], [1.94, 8.5, 0.41]], "Te": [[1.48, 12.84, 9.45], [0.19, 6.96, 2.01], [5.77, 6.57, 2.92], [10.45, 12.47, 1.18], [13.96, 0.1, 7.97], [3.64, 0.74, 8.23], [1.76, 11.5, 3.1], [10.36, 4.09, 14.86], [3.52, 0.51, 3.98], [10.54, 6.93, 12.73], [8.02, 4.56, 6.87], [1.63, 8.63, 10.56], [9.79, 14.65, 13.09], [5.34, 10.81, 0.66], [14.19, 1.2, 4.61], [14.16, 8.47, 7.75], [3.47, 13.56, 12.75], [10.43, 0.22, 9.31], [14.87, 4.03, 14.02], [7.54, 2.21, 3.71], [14.03, 5.59, 10.67], [0.26, 5.29, 5.74], [3.77, 7.52, 7.14], [3.79, 12.21, 6.08], [8.18, 7.77, 0.25], [8.91, 3.47, 11.01], [10.14, 8.22, 7.12], [14.36, 13.14, 13.77], [2.73, 1.6, 0.09], [6.04, 0.58, 11.34], [10.44, 11.07, 10.4], [7.32, 7.94, 10.23], [6.56, 11.61, 12.03], [14.11, 8.73, 13.48], [12.36, 0.62, 0.61], [7.38, 13.21, 3.92], [6.52, 9.91, 5.03], [6.05, 3.84, 14.67], [10.93, 14.85, 5.03], [11.93, 10.21, 14.75], [14.39, 12.26, 5.85], [10.04, 6.04, 3.66]]}}, "density": {"method": "The volume that VASP's r²SCAN+rVV10 gave after the learned potential's quench.", "known_error": "It was about 4% under the measured density in 32 chalcogenide glasses and films.", "g_per_cm3": 6.0}, "thermal_conductivity": {"method": "Calculated by the harmonic theory of Allen and Feldman, in r²SCAN+rVV10 without spin, by our plane-wave PAW DFT code. That relaxed the cell's atoms again at its volume, to 0.003 eV/Å, and found its force constants by perturbation theory, at 300 eV and Γ. They were interpolated to 4×4×4 wavevectors. The long-ranged forces of the Born charges are left out in this cell, where the filled and empty levels at that k-point, which may be a defect's, lie within 0.5 eV, and the levels there are smeared by 0.05 eV. A mode's diffusivity sums its couplings to the others by the heat flux, and we gave that sum's delta function a Gaussian's standard deviation of 0.26 meV, which is four spacings of the lower half of the modes. The modes have Bose–Einstein statistics, and the structure is frozen at every temperature. Anharmonicity, the long free paths of sound waves, any electrons' heat and a film's interfaces are left out.", "known_error": "It usually reads low, and it failed its check on changes. For about 35 chalcogenide glasses and films at room temperature, it gave a median of about 0.75 of the measured value, and 0.6 to 1.15 for eight in ten. Most bulk selenides read about 0.7, as did Ge₂Sb₂Te₅, the best-measured film, while one laboratory's films and two Te-rich glasses mostly read high. It followed the changes among bulk Ge–Ga–Se glasses, but among like tellurides it did worse than assuming none. Other temperatures are unchecked, and many such glasses soften or crystallise below 600 K.", "at_300_k_w_per_m_k": 0.171, "along_x_y_and_z_at_300_k_w_per_m_k": [0.18, 0.167, 0.166], "by_temperature_w_per_m_k": {"100 K": 0.16, "150 K": 0.167, "200 K": 0.169, "250 K": 0.17, "300 K": 0.171, "400 K": 0.172, "500 K": 0.172, "600 K": 0.172}}, "notes_on_the_results": {"remarks": ["4 of the 6 melts showed Bragg peaks at first, and ended amorphous only when cooled again, faster.", "2 of the 6 melts ended with crystallites or stacked layers, and are left out."]}, "run_times": ["r²SCAN+rVV10 relaxation, perturbation theory and Allen–Feldman sums in our DFT code (102 atoms): 3,169 s on 16 vCPUs (AMD EPYC)."]}